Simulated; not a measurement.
{"formula": "BaV4O9", "space_group": "P2/c", "property": "refractive index and optical absorption", "method": {"name": "r²SCAN+U by independent particles, moved to HSE06's gap, without excitons, local fields, phonons or spin–orbit coupling", "program": "dft", "known_error": "We have no test on magnets, and in our tests on 54 other crystals with direct gaps over 1.2 eV, it missed the refractive index measured below the gap by 3% on average."}, "notes": ["The onsets share the error of HSE06's gap. In our tests on seven magnetic oxides of Ti or V, HSE06's gap was 0.9 to 2.2 eV wider than the measured one.", "The remaining notes are on the crystal's structure and ground state.", "r²SCAN+U can choose the wrong magnetic order, or give one to a crystal that really has none.", "A U can give moments to a compound with one d electron that really has none, as it does the metal SrVO₃, and VO₂, whose ions really pair."], "caution": "Some of these results are doubtful; see the notes after them.", "values": {"refractive_index_at_long_wavelengths": 2.23, "electronic_permittivity": 4.96, "refractive_index_at_589_nm": 2.36, "refractive_index_at_589_nm_by_polarisation": {"at 43° from c": 2.15, "along b": 2.45, "at 21° from a": 2.46}, "birefringence_at_long_wavelengths": 0.262, "birefringence_at_589_nm": 0.31, "abbe_number": null, "onset_of_direct_absorption_at_1_per_μm_eV": 2.6, "onset_above_band_gap_eV": 0.05, "onset_of_direct_absorption_at_10_per_μm_eV": 2.83, "direct_absorption_at_589_nm_per_μm": 0, "efficiency_of_an_ideal_solar_cell_0.5_μm_thick_by_direct_absorption_percent": 10.5}, "structure": {"cell": {"a": 7.769, "b": 4.975, "c": 9.345, "beta": 111.34}, "sites": [["Ba", "2e", 0, 0.172, 0.25], ["V", "4g", 0.3082, 0.262, 0.6537], ["V", "4g", 0.4315, 0.2489, 0.0495], ["O", "2f", 0.5, 0.4522, 0.25], ["O", "4g", 0.1092, 0.3613, 0.6532], ["O", "4g", 0.2375, 0.0855, 0.057], ["O", "4g", 0.3321, 0.4069, 0.4664], ["O", "4g", 0.418, 0.0804, 0.8545]], "relaxed_in": "r²SCAN+U (U = 1 eV on V)", "starting_structure": "a measured one from the Crystallography Open Database"}, "ground_state": {"method": "r²SCAN+U", "program": "dft", "energy_above_hull_meV_per_atom": 7, "magnetic_order": "antiferromagnetic"}, "notes_on_the_results": {"notes": ["Every transition is moved up by 1.42 eV, which makes the least direct gap 2.55 eV, as in HSE06. That is also its band gap.", "The transition across r²SCAN+U's least direct gap is forbidden or nearly so: its Kane energy 2|p|²/m is under 0.01 eV. No transition at that point up to 3.0 eV higher has a mean Kane energy of 1 eV.", "Some polarisation reaches 1 per μm at 2.59 eV, and at 2.79 eV all of them do, a spread of 0.20 eV.", "Up to 10 eV, the mean ε₂, smoothed, has peaks of 2.6 at 2.9 eV, 0.96 at 3.9 eV and 6.9 at 8.2 eV.", "The mean index rises by 0.2171 from 656 to 486 nm, for an Abbe number of 6.3, which doesn't count, since the crystal absorbs at or near those wavelengths.", "Sunlight (AM1.5G) offers 5.6 mA/cm² above the band gap of 2.55 eV, of which a film 500 nm thick on a mirror, with no reflection at its front, absorbs 5.0. With only the radiative loss of a perfect absorber with that gap, a film's efficiency would be 10.5%. That is as uncertain as the absorption near the edge.", "The shift exceeds the gap that it corrects, so the strength of the absorption near the edge is uncertain. Where that absorption is strong, the index is uncertain too, even at long wavelengths. In a magnet one shift for all transitions is crude, and those within an ion's own shell, which colour many such crystals, are missing.", "The remaining notes are on the crystal's structure and ground state.", "Learned potentials relaxed some other structures of this formula and put them higher, and DFT didn't calculate them, so one may still be lower."]}, "run_times": {"this_property": ["HSE06 single point with band energies (56 atoms, 12 k-points, bands at 2 k-points, spin-polarised): 12 min on 32 vCPUs (AMD EPYC).", "r²SCAN+U single point with independent-particle optics, 2 runs (56 atoms, 64 k-points, spin-polarised): 5.9 min (1 k-point for the optics, 169 empty bands) and 64 min (251 empty bands) on 16 vCPUs.", "Together these used 25 vCPU-hours."]}}